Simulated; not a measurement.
{"material": "amorphous Nb₅₃Ta₃₉Ge₈ oxide", "family": "optical oxide films and glasses", "design": {"base": "Nb", "second": "Ta", "second_percent": 39, "third": "Ge", "third_percent": 8, "fourth": null, "fourth_percent": 0}, "nominal_atomic_percent": {"Ge": 2.31, "Nb": 15.32, "O": 71.1, "Ta": 11.27}, "method": "One cell of this glass, which learned potentials quenched from the melt and DFT then relaxed. One cell's values scatter about the glass's. Springs kept the hot anions from pairing. So fast a quench leaves more disorder than a real glass has, and the composition may really crystallise or unmix. VASP then calculated the cells in r²SCAN+rVV10 at one k-point, without spin. A cell counts as relaxed if no force is over 0.15 eV/Å. A learned potential proposes how the ions follow a strain or a field, and directions in which it slides are pinned. That can leave one cell's modulus a fifth too high. The moduli are Voigt's averages, an upper bound. Neighbours are counted within 1.32 times the cation's usual distance to its three nearest anions, and their means are over the cations. The mean bond length averages each kind of bond's median. The formation energy is from the elements' crystals and molecules, whose runs had their own cutoff and k-meshes, with no correction. The electrons' responses are plain r²SCAN's. The spectrum is of independent electrons on a finer mesh, with the empty bands raised by HSE06's shift. Tauc's line is fitted where α is 30,000 to 200,000 per cm, and no gap is given where it ends well below the cells' lowest transitions. The index is at 633 nm, from ε∞ in a finite field, with that spectrum's dispersion.", "check_against_measurements": {"summary": "Against measurements on dense films and bulk glasses of oxides and oxynitrides, this method's mean error, and its root-mean-square error in a change, were: density 1% low and 5% (45 cases); Young's modulus 18% low and 21% (29 cases); index 1% high and 3% (34 cases); dielectric constant κ 3% low and 37% (76 cases); Tauc gap 13% low and 23% (31 cases, and 1 with no value). Over amorphous materials of all sorts, they were 1% high and 2% for 50 bond lengths, and 1% high and 13% for 53 coordination numbers. No formation energy or thermal conductivity was compared.", "properties": {"density": {"bar": "met", "least_change_taken_as_resolved": "12%"}, "Young's modulus": {"bar": "missed, with an error in a change of 21% (23% among films), against a bar of 11% and 64% for predicting no change", "least_change_taken_as_resolved": "26%"}, "refractive index": {"bar": "missed, with an error in a change of 4.1% among films, against a bar of 3.5% and 19% for predicting no change", "least_change_taken_as_resolved": "7%"}, "dielectric constant κ": {"bar": "missed, with an error in a change of 37% (45% among films), against a bar of 15% and 90% for predicting no change", "least_change_taken_as_resolved": "57%"}, "Tauc gap": {"bar": "missed, with an error in a change of 23%, against a bar of 9% and 39% for predicting no change", "least_change_taken_as_resolved": "26%"}, "mean bond length": {"bar": "missed, with an error in a change of 2.7% among films, against a bar of 2% and 22% for predicting no change", "least_change_taken_as_resolved": "4%"}, "mean coordination number": {"bar": "missed, with an error in a change of 13% (15% among films), against a bar of 10% and 69% for predicting no change", "least_change_taken_as_resolved": "17%"}}}, "atoms_in_the_cell": {"Ge": 2, "Nb": 15, "O": 69, "Ta": 11}, "density_g_per_cm3": 5.924, "youngs_modulus_gpa": 88.119, "mean_coordination": 5.643, "mean_bond_length_angstrom": 1.958, "formation_energy_ev_per_atom": -2.849, "static_dielectric_constant": 27.099, "refractive_index": 2.206, "tauc_gap_ev": 4.296, "bulk_modulus_gpa": 62.727, "shear_modulus_gpa": 34.806, "electronic_dielectric_constant": 4.628, "hse06_gap_between_levels_at_gamma_ev": 4.199, "failures": [], "structure_from_the_learned_potential": {"cubic_cell_side_angstrom": 11.047, "positions_angstrom": {"Ge": [[8.496, 7.845, 8.152], [9.541, 3.829, 9.525]], "Nb": [[0.929, 2.772, 3.768], [0.959, 6.845, 0.173], [2.772, 0.279, 8.259], [8.344, 7.068, 0.45], [4.468, 1.827, 0.175], [9.108, 0.432, 8.439], [7.992, 0.729, 5.116], [7.044, 5.595, 5.885], [3.608, 4.645, 6.887], [6.99, 3.575, 10.754], [10.423, 7.083, 5.367], [2.431, 5.841, 3.535], [0.707, 8.875, 8.008], [5.915, 6.373, 2.906], [3.208, 8.034, 6.218]], "O": [[7.041, 0.617, 8.268], [4.604, 0.19, 7.575], [5.902, 0.493, 0.671], [6.391, 1.595, 5.94], [5.732, 2.494, 9.678], [8.294, 2.441, 0.936], [4.727, 6.634, 0.994], [9.327, 0.458, 10.289], [10.388, 10.209, 7.9], [7.868, 1.93, 3.698], [10.527, 3.04, 10.767], [0.784, 7.565, 9.27], [5.53, 8.323, 2.711], [8.821, 0.236, 1.744], [10.813, 2.033, 2.567], [1.904, 6.661, 1.962], [4.436, 10.25, 4.533], [0.647, 6.124, 4.437], [8.514, 4.898, 10.502], [7.314, 5.981, 1.701], [2.535, 9.598, 7.185], [9.005, 7.402, 9.732], [6.773, 8.0, 0.005], [1.969, 5.371, 10.688], [3.709, 7.279, 9.937], [5.056, 8.707, 6.43], [1.051, 8.059, 6.221], [7.073, 10.088, 5.871], [1.909, 3.932, 7.714], [4.584, 3.007, 7.163], [3.108, 7.463, 4.471], [3.383, 1.192, 9.807], [4.077, 4.906, 8.826], [7.204, 3.996, 6.951], [5.939, 5.031, 10.546], [1.151, 8.715, 0.474], [10.002, 7.795, 7.247], [3.639, 9.619, 0.511], [10.358, 6.363, 0.674], [1.753, 1.386, 7.216], [2.397, 1.658, 4.21], [10.568, 1.768, 8.467], [0.128, 10.052, 2.323], [3.748, 3.547, 0.322], [6.755, 5.038, 4.109], [5.337, 9.212, 9.252], [7.186, 10.378, 3.393], [8.929, 1.308, 6.621], [7.94, 9.515, 8.313], [9.697, 8.262, 4.174], [10.371, 4.351, 8.107], [5.163, 5.555, 6.223], [3.012, 6.6, 7.244], [5.335, 1.318, 3.125], [1.601, 4.134, 2.807], [9.053, 5.862, 5.584], [8.871, 8.415, 1.614], [1.579, 10.245, 9.244], [8.118, 2.789, 9.145], [0.78, 0.651, 0.468], [7.271, 6.952, 7.344], [4.274, 5.461, 3.153], [0.061, 3.091, 5.425], [6.011, 2.894, 1.251], [2.525, 10.109, 2.906], [9.56, 10.88, 4.466], [3.244, 0.976, 1.496], [6.62, 7.372, 4.639], [2.739, 4.588, 5.215]], "Ta": [[10.13, 1.484, 0.705], [6.021, 9.963, 7.722], [3.929, 5.352, 10.567], [6.328, 2.434, 7.582], [4.837, 8.297, 10.983], [6.014, 9.198, 4.386], [3.677, 0.536, 3.387], [0.44, 2.944, 7.294], [9.504, 9.785, 2.885], [1.876, 10.273, 1.149], [7.047, 1.27, 2.022]]}}, "structure_relaxed_by_dft": {"cubic_cell_side_angstrom": 10.911, "positions_angstrom": {"Ge": [[8.299, 7.582, 8.023], [9.633, 3.701, 9.564]], "Nb": [[1.242, 3.038, 3.858], [1.079, 6.88, 10.794], [2.606, 0.423, 8.091], [8.345, 6.837, 0.388], [4.443, 1.775, 0.176], [8.993, 0.678, 8.604], [8.115, 0.764, 5.274], [6.868, 5.307, 5.816], [3.358, 4.606, 6.68], [6.972, 3.55, 10.64], [10.166, 6.943, 5.213], [2.362, 5.907, 3.27], [0.542, 8.933, 7.706], [5.867, 6.146, 2.805], [3.099, 8.061, 6.017]], "O": [[7.034, 0.588, 8.118], [4.573, 0.349, 7.562], [5.936, 0.466, 0.703], [6.303, 1.44, 5.804], [5.669, 2.364, 9.539], [8.295, 2.461, 1.06], [4.792, 6.311, 0.981], [9.335, 0.464, 10.353], [10.017, 10.223, 7.783], [7.943, 1.833, 3.788], [10.619, 3.16, 0.02], [0.779, 7.58, 8.904], [5.602, 8.109, 2.454], [8.888, 0.292, 1.857], [0.051, 2.052, 2.72], [2.085, 6.745, 1.681], [4.5, 9.98, 4.488], [0.585, 6.218, 4.116], [8.526, 4.803, 10.474], [7.301, 5.719, 1.603], [2.4, 9.681, 6.922], [9.003, 7.141, 9.52], [6.762, 7.761, 10.79], [1.94, 5.26, 10.367], [3.618, 7.236, 10.038], [4.914, 8.557, 6.612], [0.937, 8.084, 5.959], [7.043, 9.885, 5.774], [1.624, 4.021, 7.41], [4.142, 2.839, 6.886], [3.111, 7.47, 4.285], [3.265, 1.16, 9.732], [3.952, 4.841, 8.538], [6.826, 3.763, 6.976], [5.912, 4.925, 10.138], [1.269, 8.737, 0.245], [9.732, 7.798, 7.01], [3.682, 9.433, 0.914], [10.401, 6.412, 0.581], [1.494, 1.471, 7.056], [2.611, 1.81, 4.356], [10.484, 1.981, 8.682], [0.159, 9.629, 2.34], [3.735, 3.501, 0.292], [6.731, 4.807, 4.008], [5.105, 9.273, 9.407], [7.188, 10.14, 3.169], [9.125, 1.64, 6.599], [7.601, 9.14, 8.352], [9.195, 8.029, 4.123], [10.063, 4.395, 8.023], [4.959, 5.339, 5.949], [2.842, 6.571, 6.969], [5.411, 1.286, 3.192], [1.633, 4.215, 2.509], [8.918, 5.626, 5.52], [8.735, 8.256, 1.55], [1.391, 10.264, 8.979], [8.168, 2.667, 9.264], [0.868, 0.628, 0.579], [7.107, 6.599, 7.269], [4.21, 5.338, 3.17], [10.867, 3.275, 5.216], [5.957, 2.869, 1.249], [2.372, 10.136, 3.185], [9.468, 10.583, 4.53], [3.288, 0.964, 1.614], [6.415, 7.159, 4.57], [2.424, 4.454, 4.936]], "Ta": [[10.196, 1.609, 1.008], [5.869, 9.761, 7.806], [3.89, 5.267, 10.327], [5.843, 2.187, 7.425], [4.89, 8.164, 0.228], [6.112, 9.039, 4.278], [3.711, 0.565, 3.485], [0.145, 2.973, 7.096], [9.338, 9.561, 2.852], [1.869, 10.12, 1.343], [7.05, 1.249, 2.07]]}}, "run_times": ["melt and quench on the learned potential PET-MAD-S 1.6 (with VASP's single points, to correct its pressure), 6 runs (97 to 100 atoms): 6,326 to 11,762 s each on 4 vCPUs (AMD EPYC).", "r²SCAN+rVV10 relaxation in VASP, 6 runs (97 to 100 atoms): 692 to 2,084 s each on 16 vCPUs (AMD EPYC, Intel Xeon).", "r²SCAN response to a field in VASP, 4 runs (97 to 100 atoms): 1,432 to 4,584 s each on 16 vCPUs (AMD EPYC, Intel Xeon).", "r²SCAN+rVV10 force constants in VASP, 4 runs (97 to 100 atoms): 933 to 1,556 s each on 16 vCPUs (AMD EPYC, Intel Xeon).", "r²SCAN+rVV10 elastic constants in VASP, 6 runs (97 to 100 atoms): 1,737 to 3,164 s each on 16 vCPUs (AMD EPYC, Intel Xeon).", "HSE06 levels in VASP, 4 runs (97 to 100 atoms): 285 to 383 s each on 16 vCPUs (AMD EPYC, Intel Xeon).", "r²SCAN optical spectrum in VASP, 4 runs (97 to 100 atoms): 678 to 1,338 s each on 16 vCPUs (AMD EPYC).", "r²SCAN response to a field in VASP (again, by damped steps, as the Born charges had missed their sum rule) (100 atoms): 8,829 s on 16 vCPUs (Intel Xeon)."]}